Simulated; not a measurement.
{"conductor": "TiC (rock salt)", "boundary": "Σ21 (4-21)[11-2] symmetric tilt boundary", "disorientation_deg": 44.4, "series": ["The resistance of grain boundaries in TiC (rock salt): symmetric tilt about [11-2]", "The resistance of the Σ21 (4-21)[11-2] symmetric tilt boundary in cubic conductors"], "method": "Landauer transmission at zero bias between two semi-infinite perfect crystals, from plane-wave PAW DFT in our DFT code, in r²SCAN, PBEsol and LAK (the meta-GGA of Lebeda, Aschebrock and Kümmel), all on one structure. The junction's potential comes from a slab of 286 atoms, with about 25 Å or more of each crystal, k-points that span 57 Å or more, Fermi–Dirac occupations at 300 K and no search for lower electronic states. Each crystal's potential comes from a bulk run of its own. The plane waves fade out smoothly around 390 eV in r²SCAN, 390 eV in PBEsol and 570 eV in LAK. The conductance per area, G, is averaged over the electrons' energies at 300 K, with the atoms at rest, and is summed over 1,536 inequivalent k-points in r²SCAN, which the program refined. With G₁ and G₂ the perfect crystals' ballistic conductances, the specific resistance is 1/G − (1/G₁ + 1/G₂)/2, a formula that takes the arriving electrons' directions to be randomised. 1 fΩ m² is 10⁻¹⁵ Ω m². In r²SCAN, PBEsol and LAK we left out the program's second self-consistent run, at 300 K and on refined k-points.", "structure_found_by": "The clean boundary is flat, ordered and at 0 K. 3,784 trials on interatomic potentials, ranked by the learned potential PET-MAD, proposed its forms, at the crystal's own composition. r²SCAN relaxed the best in a periodic bicrystal, whose boundaries are about 12 Å apart, and this is the lowest that ended soundly, or the simplest that ties with it. It was then set between two perfect crystals at r²SCAN's lattice, which were held at the offset of that bicrystal's grains, and r²SCAN relaxed the 18 Å between them again, in a slab with about 7 Å or more of each.", "tests": "On 15 ordered grain boundaries in 11 conductors, 25 Å of each crystal in the slab changed the resistance by at most 0.5%. Relaxing a region about 10 Å thicker around each of those boundaries changed its resistance by at most 2%. As a second code, SIESTA with TBtrans repeated 200 of our smaller ordered boundaries in PBEsol, on the same structures and by the same formula. Of those, 95 had a guest, and 183 were drawn at random. It gave no result on 2 more. Our DFT code's whole resistance differed from SIESTA's by a median 1.3%, and by at most 20%.", "lab_check": "We found no usable measurement of the resistance of a boundary or fault in such a compound. On elemental metals' clean boundaries this method missed its lab check, as in earlier studies, since real polycrystals resisted up to several times as much.", "results": {"r²SCAN": {"specific_resistance_fOhm_m2": 12.4, "conductance_per_fOhm_m2": 0.06447, "perfect_crystal's_ballistic_conductance_per_fOhm_m2": 0.323, "percent_of_channels_reflected": 80.0, "program's_estimate_of_the_k_sum's_error_in_the_conductance_percent": 0.8}, "PBEsol": {"specific_resistance_fOhm_m2": 12.2, "conductance_per_fOhm_m2": 0.06512, "perfect_crystal's_ballistic_conductance_per_fOhm_m2": 0.321, "percent_of_channels_reflected": 79.7, "program's_estimate_of_the_k_sum's_error_in_the_conductance_percent": 0.8}, "LAK": {"specific_resistance_fOhm_m2": 11.8, "conductance_per_fOhm_m2": 0.0673, "perfect_crystal's_ballistic_conductance_per_fOhm_m2": 0.327, "percent_of_channels_reflected": 79.4, "program's_estimate_of_the_k_sum's_error_in_the_conductance_percent": 0.8}}, "range_across_methods_as_percent_of_their_mean": 5.0, "resistivity_that_one_such_boundary_across_a_line_every_10_nm_would_add_uOhm_cm": {"r²SCAN": 124, "PBEsol": 122, "LAK": 118}, "copper_calculated_likewise": {"boundary": "Σ5 (210)[001] symmetric tilt boundary", "specific_resistance_fOhm_m2": {"r²SCAN": 0.142, "PBEsol": 0.14, "LAK": 0.146}, "this_boundary's_over_that": {"r²SCAN": 87, "PBEsol": 87, "LAK": 81}}, "the_boundary": {"about": "In r²SCAN, for the clean boundary in the periodic bicrystal. A bond joins unlike atoms within 2.7 Å. An atom is disturbed if its neighbours lie, as a root mean square, over a tenth of the shortest bond from their places in either grain.", "lattice_constants_A": [4.328, 4.328, 4.328], "energy_J_m2": 2.598, "excess_volume_A3_per_A2": 0.32, "repeat's_area_A2": 42.9, "the_boundary's_plane_is": "no mirror or glide plane", "disturbed_atoms_per_nm2": 53.6, "net_bonds_missing_per_nm2": 11.7, "shortest_distances_A": {"bicrystal": {"C–C": 1.38, "C–Ti": 1.96, "Ti–Ti": 2.69}, "bulk": {"C–C": 3.06, "C–Ti": 2.16, "Ti–Ti": 3.06}}}, "its_electrons": {"method": "r²SCAN", "percent_reflected_at_0.15_eV_below_the_Fermi_level_at_it_and_0.15_eV_above": [86, 80, 73], "least_and_most_Bader_charge_e": {"between_the_crystals": {"C": [-1.93, -1.04], "Ti": [1.53, 1.79]}, "in_the_lower_crystal": {"C": -1.79, "Ti": 1.79}}}, "structure": {"repeat_in_the_plane_A": [[5.3002, 0.0, 0.0], [0.0, 8.0961, 0.0]], "lower_crystal": {"fills_the_heights_below_A": 3.375, "vectors_A": [[-5.3002, 0.0, 0.0], [0.0, -8.0961, 0.0], [0.8834, -2.8915, 0.4722]], "atoms_A": [["Ti", 0.35, 6.712, 5.972], ["C", 0.35, 10.181, 7.389]]}, "atoms_between_A": [["C", 3.882, 0.927, 3.606], ["Ti", 1.235, 4.981, 3.613], ["C", 4.769, 6.132, 4.084], ["Ti", 2.117, 2.089, 4.072], ["C", 0.352, 3.245, 4.552], ["Ti", 2.999, 7.287, 4.548], ["C", 1.234, 0.348, 5.022], ["Ti", 3.885, 4.404, 5.018], ["C", 2.119, 5.559, 5.512], ["Ti", 4.769, 1.5, 5.476], ["C", 3.002, 2.668, 5.969], ["Ti", 0.346, 6.703, 5.975], ["C", 3.889, 7.852, 6.443], ["Ti", 1.226, 3.83, 6.432], ["Ti", 2.114, 0.92, 6.876], ["C", 4.775, 4.982, 6.942], ["C", 0.339, 2.078, 7.355], ["Ti", 3.003, 6.128, 7.379], ["Ti", 3.894, 3.253, 7.786], ["C", 1.246, 7.28, 7.897], ["Ti", 4.778, 0.324, 8.291], ["C", 2.124, 4.423, 8.349], ["C", 3.006, 1.479, 8.747], ["Ti", 0.346, 5.567, 8.885], ["Ti", 1.224, 2.66, 9.182], ["C", 3.895, 6.72, 9.424], ["Ti", 2.153, 7.85, 9.693], ["C", 4.755, 3.844, 9.817], ["Ti", 3.005, 4.947, 10.164], ["C", 0.345, 0.858, 10.194], ["Ti", 3.865, 2.077, 10.464], ["C", 2.066, 3.226, 10.939], ["C", 1.234, 6.077, 10.932], ["Ti", 4.748, 7.448, 11.332], ["Ti", 0.445, 4.242, 11.699], ["C", 3.104, 0.488, 11.72], ["Ti", 1.377, 1.493, 11.814], ["C", 1.874, 6.001, 12.151], ["C", 2.603, 3.255, 12.228], ["Ti", 4.103, 1.939, 13.141], ["C", 0.504, 0.75, 13.405], ["Ti", 3.242, 4.898, 13.457], ["C", 4.982, 3.734, 13.822], ["Ti", 2.349, 7.744, 13.832], ["C", 4.068, 6.573, 14.278], ["Ti", 1.384, 2.569, 14.433], ["C", 3.173, 1.357, 14.803], ["Ti", 0.475, 5.408, 14.856], ["C", 2.295, 4.293, 15.22], ["Ti", 4.968, 0.176, 15.288], ["C", 1.42, 7.156, 15.671], ["Ti", 4.063, 3.122, 15.796], ["C", 0.54, 1.964, 16.211], ["Ti", 3.16, 6.021, 16.23], ["C", 4.955, 4.861, 16.666], ["Ti", 2.299, 0.794, 16.715], ["C", 4.06, 7.739, 17.158], ["Ti", 1.415, 3.7, 17.193], ["Ti", 0.522, 6.588, 17.65], ["C", 3.185, 2.542, 17.623], ["C", 2.298, 5.432, 18.089], ["Ti", 4.949, 1.378, 18.112], ["C", 1.415, 0.225, 18.567], ["Ti", 4.063, 4.276, 18.586], ["C", 0.534, 3.121, 19.044], ["Ti", 3.179, 7.168, 19.056], ["C", 4.95, 6.013, 19.511], ["Ti", 2.3, 1.961, 19.529], ["C", 4.065, 0.805, 19.992], ["Ti", 1.416, 4.856, 19.999], ["C", 3.184, 3.698, 20.46], ["Ti", 0.531, 7.746, 20.469], ["C", 2.298, 6.587, 20.934], ["Ti", 4.953, 2.543, 20.932]], "upper_crystal": {"fills_the_heights_above_A": 21.168, "vectors_A": [[5.3002, 0.0, 0.0], [0.0, 8.0961, 0.0], [-0.8834, 2.8915, 0.4722]], "atoms_A": [["Ti", 4.95, 1.384, 18.099], ["C", 4.95, -2.085, 19.515]]}}, "run_times": ["r²SCAN relaxation between two leads, in our DFT code (134 atoms): 20 s on one H100.", "r²SCAN transmission in our DFT code, in which at least one calculation stopped for want of memory (286 atoms): 702 s on 32 vCPUs (AMD EPYC).", "r²SCAN transmission in our DFT code (286 atoms): 517 s on one H100.", "PBEsol transmission in our DFT code, in which at least one calculation stopped for want of memory (286 atoms): 1,037 s on 32 vCPUs (Intel Xeon).", "PBEsol transmission in our DFT code (286 atoms): 415 s on one H100.", "LAK transmission in our DFT code, in which at least one calculation stopped for want of memory: 181 s on 32 vCPUs (AMD EPYC 9755).", "LAK transmission in our DFT code (286 atoms): 521 s on one H100."]}